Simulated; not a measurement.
{"formula": "Fe2InO4", "space_group": "Cm", "property": "effective masses", "method": {"name": "r²SCAN+U without spin–orbit coupling or phonons, as the bare bands' conductivity masses, averaged over each edge's carriers at 300 K", "program": "The DFT code and BoltzTraP2 26.3.1"}, "notes": ["A carrier's mass is the harmonic mean over directions.", "The distance to the next band is the least at one k-point, among the states within 0.1 eV of the edge.", "Spin–orbit coupling on its heavy atoms can change the masses markedly.", "The moments are held in their order, which a real crystal may have lost at 300 K. Another order, even of nearly the same energy, can halve or double a heavy mass.", "Values are capped at 50 mₑ. A heavier mass is only rough, and the interpolation's noise can make it far too light.", "These masses can depend strongly on the U, and with the same U two codes differed by a quarter in one of our tests. Real carriers in such a crystal may hop as small polarons, which are left out.", "The remaining notes are on the crystal's structure and ground state.", "In our tests on oxides, the gap in r²SCAN with a U missed measured ones by 0.5 eV on average, and was about as often too wide as too narrow.", "r²SCAN+U can choose the wrong magnetic order, or give one to a crystal that really has none.", "With a U, an order of the d orbitals can distort a crystal far more than it really does."], "caution": "Some of these results are doubtful; see the notes after them.", "structure": {"cell": {"a": 10.662, "b": 6.124, "c": 6.237, "beta": 125.6}, "sites": [["Fe", "2a", 0, 0, 0], ["Fe", "2a", 0.001, 0, 0.4906], ["Fe", "4b", 0.2479, 0.2623, 0.4939], ["In", "2a", 0.366, 0, 0.1043], ["In", "2a", 0.6183, 0, 0.8717], ["O", "2a", 0.235, 0, 0.2507], ["O", "2a", 0.2352, 0, 0.6994], ["O", "2a", 0.7611, 0, 0.7471], ["O", "2a", 0.7643, 0, 0.2762], ["O", "4b", 0.0133, 0.2345, 0.2418], ["O", "4b", 0.4838, 0.2756, 0.7418]], "relaxed_in": "r²SCAN+U (U = 2.5 eV on Fe)", "starting_structure": "a guess, made by putting other elements into a known structure and scaling its cell"}, "values": {"electron_mass_mₑ": 1.3, "electron_masses_by_direction_mₑ": {"along b": 1.1, "at 13° from c": 1.1, "at 13° from the normal to the bc plane": 1.7}, "electron_density_of_states_mass_mₑ": 0.97, "effective_density_of_conduction_states_at_300_K_per_cm3": 2.4e+19, "distance_to_the_next_conduction_band_of_its_spin_eV": 0.16, "hole_mass_mₑ": 5.7, "hole_masses_by_direction_mₑ": {"along b": 3.0, "along c": 5.4, "normal to the bc plane": "over 50"}, "hole_density_of_states_mass_mₑ": 6.6, "effective_density_of_valence_states_at_300_K_per_cm3": 4.3e+20, "distance_to_the_next_valence_band_of_its_spin_eV": 0.12}, "ground_state": {"method": "r²SCAN+U", "program": "dft", "energy_above_hull_meV_per_atom": 61, "magnetic_order": "antiferromagnetic"}, "notes_on_the_results": {"notes": ["Holes: 2.96 mₑ along b, 5.41 along c and 740 normal to the bc plane, with a harmonic mean of 5.73. Their density-of-states mass, with all bands and valleys, is 6.64 mₑ. At the edge's own wavevector, the next band of its spin lies 0.13 eV lower. Among the states within 0.1 eV of the edge, that vertical distance falls to about 0.12 eV.", "The gap of these bands, 0.29 eV, is well under HSE06's, 0.65, but HSE06 can overstate the gaps of such compounds, so either may be the nearer.", "The real crystal may be a metal, without these band edges.", "The magnetic cell is twice as large as the crystal's primitive cell. That folds the bands, so the next band can be the same one, brought from another wavevector.", "The remaining notes are on the crystal's structure and ground state.", "The crystal's relaxation began in space group Fd-3m with 14 atoms in the primitive cell, and didn't keep that symmetry.", "Started from a learned potential's guess instead, DFT relaxes the crystal into another form, with space group C2/c and 11.87 Å³ per atom, which is 5 meV per atom lower.", "Another structure of this formula, one from the Materials Project in space group C2/m, lies 12 meV per atom below the crystal.", "The lowest calculated mixture of competing phases rests on the fitted energy of Fe, with which that metal's compounds are usually off by 0.1 eV for each of its atoms, and seldom by over 0.3. Alloys and other metal-rich compounds of Fe are left out in r²SCAN+U, and one of them might lower the mixture."], "on_the_method": {"known_error": "We have no test on magnets or on bands as narrow as its holes', whose masses depend strongly on the functional and the U, and whose real carriers often hop as small polarons."}}, "run_times": {"this_property": ["r²SCAN+U single point with band energies, 6 runs (28 atoms, 256 k-points, spin-polarised): from 2.1 min (bands at 48 k-points) to 6.1 min (bands at 320 k-points) on 16 vCPUs, summing to 19 min.", "BoltzTraP2, band interpolation and Boltzmann transport (28 atoms, 8 bands, 509 irreducible k-points): 21 s on 4 vCPUs (AMD EPYC).", "Together these used 5.0 vCPU-hours."]}}